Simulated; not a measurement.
{"formula": "NbI5", "space_group": "P-1", "property": "relaxed structure and ground state", "method": {"name": "vdW-DF-cx", "program": "VASP 6.6.1", "in_general": "The crystal is relaxed with density functional theory in VASP, a plane-wave PAW code, using vdW-DF-cx, a nonlocal van der Waals functional, with spin. DFT starts from a learned potential's guess (PET-MAD or PET-OMat) where that lies near the starting structure, and from the starting structure too where the guess goes far. A few collinear magnetic orders are tried wherever a moment survives, and the relaxation keeps the starting symmetry unless such an order lowers it. All this is at 0 K, for perfectly ordered crystals, without zero-point energy, spin–orbit coupling or a Hubbard U. VASP gives the energies, forces and stresses, and our own optimiser moves the atoms and the cell, with the stress corrected for the finite cutoff.", "caveats": ["Spin–orbit coupling, which is left out, may narrow this gap. In our tests on 207 iodides, pooled over methods from PBE and r²SCAN to hybrids and G₀W₀, it took 0.2 eV off the gap in the median, and up to 0.5."]}, "values": {"volume_Å3_per_atom": 37.1, "density_g_per_cm3": 5.43, "formation_energy_eV_per_atom": -0.421, "band_gap_eV": 0.62, "least_direct_gap_eV": 0.73, "magnetic_order": "none"}, "structure": {"cell": {"a": 6.956, "b": 7.53, "c": 10.219, "alpha": 109.01, "beta": 90.85, "gamma": 116.39}, "sites": [["Nb", "2i", 0.1074, 0.2232, 0.2236], ["I", "2i", 0.0759, 0.8121, 0.5545], ["I", "2i", 0.1295, 0.6095, 0.8504], ["I", "2i", 0.25, 0.1922, 0.9532], ["I", "2i", 0.32, 0.0027, 0.2496], ["I", "2i", 0.4655, 0.5966, 0.3389]], "relaxed_in": "vdW-DF-cx", "starting_structure": "a measured one from the Crystallography Open Database", "before_relaxation": {"space_group": "P-1", "cell": {"a": 6.977, "b": 7.591, "c": 10.322, "alpha": 109.07, "beta": 90.93, "gamma": 116.17}, "sites": [["Nb", "2i", 0.1066, 0.2243, 0.2242], ["I", "2i", 0.0781, 0.8134, 0.5585], ["I", "2i", 0.1271, 0.6116, 0.8508], ["I", "2i", 0.2483, 0.1893, 0.9545], ["I", "2i", 0.3154, 0.0051, 0.2512], ["I", "2i", 0.4618, 0.5921, 0.3364]]}}, "measured": ["Measured at an unlisted temperature: a = 6.977 Å, b = 7.591 Å, c = 10.322 Å, α = 109.07°, β = 90.93° and γ = 116.17° (Zeitschrift für Naturforschung B 35, 12, 1980; COD 7221145). The relaxed volume is 2.2% smaller. In the measured cell, the relaxed fractional coordinates put every atom within 0.05 Å of its measured place."], "notes_on_the_results": {"notes": ["Relaxed NbI₅: space group P-1, 12 atoms in the primitive cell, 37.10 Å³ per atom, 5.43 g/cm³", "Neighbours: Nb has 6 I at 2.65 to 2.92 Å [NbI₆ octahedron, uneven bonds, angles 81 to 102°]. I1 has 1 Nb at 2.65 Å. I2 has 1 Nb at 2.70 Å. I3 has 2 Nb at 2.92 Å (99° apart). I4 has 1 Nb at 2.73 Å. I5 has 1 Nb at 2.65 Å.", "The strongest bonds, judged by their lengths, form separate Nb₂I₁₀ groups, and the shortest contact between those is I–I at 3.88 Å.", "Formation energy: −0.421 eV per atom, from bcc Nb (space group Im-3m) and solid I₂ (space group Cmce).", "Magnetism: no moments survive from a start with parallel spins.", "Band gap (vdW-DF-cx): 0.62 eV, indirect, from Γ to a point near k = (0.33, 0.14, −0.34). The least direct gap is 0.73 eV, at a point near k = (0.03, −0.02, 0.07). Spin–orbit coupling, which is left out, may narrow this gap. In our tests on 207 iodides, pooled over methods from PBE and r²SCAN to hybrids and G₀W₀, it took 0.2 eV off the gap in the median, and up to 0.5. Here k is in the reciprocal axes of the conventional cell."]}, "run_times": {"this_calculation": ["VASP, vdW-DF-cx single point, 2 runs (12 atoms): 1.8 min (12 k-points, spin-polarised, light settings) and 6.0 min (64 k-points) on 16 vCPUs (AMD EPYC).", "The learned potential PET-OMat, finite-difference Hessian to precondition DFT's relaxation, 2 runs (12 atoms): 11 to 13 s each on 4 vCPUs (AMD EPYC).", "VASP, vdW-DF-cx relaxation, 2 runs (12 atoms): 17 min (24 k-points, 7 steps) and 17 min (60 k-points, 5 steps) on 16 vCPUs (AMD EPYC).", "VASP, vdW-DF-cx single point with band energies (12 atoms, 60 k-points, bands at 242 k-points): 7.7 min on 16 vCPUs (AMD EPYC).", "Together these used 13 vCPU-hours."]}}